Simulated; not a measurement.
{"formula": "Ca2LaAgS4", "space_group": "P2/m", "property": "dielectric response", "method": {"name": "r²SCAN perturbation theory, at 0 K", "program": "dft", "known_error": "In our tests against measurements, in r²SCAN, electronic permittivities over 5, in transition metals' compounds, were typically 16% too high (12 crystals)."}, "notes": ["The indices and the reflectance, at normal incidence, hold well below the gap and above the vibrations, and the polarisability is by Clausius and Mossotti's relation. A single permittivity is a mean over directions, and the single index and the reflectance follow from the mean electronic permittivity. The principal indices are listed lowest first, and the birefringence is their spread.", "Tensors have x along a and y in the plane of a and b, and a Born tensor is that of the atom at its site's listed position, with a row for each direction of the field. An element's sites are numbered in the structure's order.", "The listed frequencies are harmonic, at Γ and transverse, with each degenerate set given once, and a negative one is imaginary. Stability away from Γ wasn't calculated.", "The remaining notes are on the crystal's structure and ground state.", "r²SCAN puts Cu's and Ag's filled d levels too high, so such a compound's gap is typically 0.6 to 1.1 eV too narrow, and can close."], "caution": "Some of these results are doubtful; see the notes after them.", "values": {"static_permittivity": null, "electronic_permittivity": 5.54, "ionic_permittivity": null, "refractive_index": 2.35, "principal_refractive_indices": [2.327, 2.356, 2.38], "birefringence": 0.053, "reflectance_below_the_gap": 0.163, "electronic_polarisability_Å3_per_formula_unit": 27.1, "static_permittivity_tensor": null, "electronic_permittivity_tensor": [[5.55, 0, -0.13], [0, 5.55, 0], [-0.13, 0, 5.53]], "born_charges_e": [{"site": "Ag", "mean": 1.34, "tensor": [[1.27, 0, 0.13], [0, 1.48, 0], [0.09, 0, 1.27]]}, {"site": "Ca1", "mean": 2.6, "tensor": [[2.7, 0, -0.09], [0, 2.35, 0], [-0.08, 0, 2.77]]}, {"site": "Ca2", "mean": 2.3, "tensor": [[1.93, 0, -0.07], [0, 2.36, 0], [0.01, 0, 2.62]]}, {"site": "La", "mean": 4.03, "tensor": [[4.12, 0, -0.43], [0, 4.18, 0], [-0.42, 0, 3.8]]}, {"site": "S1", "mean": -2.57, "tensor": [[-2.21, 0, -0.29], [0, -2.9, 0], [-0.26, 0, -2.59]]}, {"site": "S2", "mean": -2.57, "tensor": [[-2.8, 0, 0.52], [0, -2.28, 0], [0.46, 0, -2.64]]}], "infrared_active_frequencies_cm-1": [-26, 20, 36, 82, 98, 134, 141, 165, 195, 203, 224, 225, 232, 248, 262], "permittivity_that_each_adds": null, "other_optical_frequencies_cm-1": [142, 151, 219, 220, 239, 293], "highest_polar_longitudinal_frequency_cm-1": 340}, "structure": {"cell": {"a": 6.871, "b": 4.11, "c": 7.081, "beta": 109.26}, "sites": [["Ag", "1a", 0, 0, 0], ["Ca", "1f", 0, 0.5, 0.5], ["Ca", "1g", 0.5, 0, 0.5], ["La", "1e", 0.5, 0.5, 0], ["S", "2m", 0.2494, 0, 0.7441], ["S", "2n", 0.253, 0.5, 0.2553]], "relaxed_in": "r²SCAN", "starting_structure": "a calculated one from the Alexandria database"}, "ground_state": {"method": "r²SCAN", "program": "dft", "energy_above_hull_meV_per_atom": 80, "magnetic_order": "none"}, "notes_on_the_results": {"notes": ["The static permittivity is too unsure to count as a result. A vibration at Γ is imaginary, at 26i cm⁻¹, so in r²SCAN the crystal would distort, unless zero-point motion or heat holds it. The ions' response holds only at a minimum. Moving the atoms along the vibration at 26i cm⁻¹ would lower the space group to P2. From the electrons and the real vibrations alone, the static permittivity would be 15.7 along b, and from 17.2 to 36.7 in the plane of a and c, with a mean of 23.2. That leaves out a polar vibration that came out imaginary or at zero, so a real crystal's value may be far higher for a field along that vibration's dipole.", "The lowest optical vibration's kinetic energy is 76% Ag, and the highest one's 100% S.", "The structure's symmetry forbids piezoelectricity."]}, "run_times": {"this_property": ["r²SCAN DFPT Γ-point phonons, permittivity and Born charges with their ground state (8 atoms, 80 k-points, further k-points of its own for the field's response): 31 s on 16 vCPUs (Intel Xeon).", "r²SCAN DFPT Γ-point phonons with their ground state (8 atoms, 320 k-points): 79 s on 16 vCPUs (Intel Xeon).", "Together these used 29 vCPU-minutes."]}}